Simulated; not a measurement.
{"formula": "Ca2Ti2O5Se2", "space_group": "C2/m", "property": "dielectric response", "method": {"name": "r²SCAN perturbation theory, at 0 K", "program": "dft", "known_error": "In our tests against measurements, in r²SCAN, electronic permittivities over 5, in transition metals' compounds, were typically 16% too high (12 crystals), and static ones over 40 were from 6 to 130% too high, the largest worst (8, mostly measured at room temperature)."}, "notes": ["In our tests on crystals that have gaps under 1.5 eV and no Pb or Bi, the electronic permittivity was up to 40% off.", "The indices and the reflectance, at normal incidence, hold well below the gap and above the vibrations, and the polarisability is by Clausius and Mossotti's relation. A single permittivity is a mean over directions, and the single index and the reflectance follow from the mean electronic permittivity. The principal indices are listed lowest first, and the birefringence is their spread.", "Tensors have x along a and y in the plane of a and b, and a Born tensor is that of the atom at its site's listed position, with a row for each direction of the field. An element's sites are numbered in the structure's order.", "The listed frequencies are harmonic, at Γ and transverse, with each degenerate set given once. Stability away from Γ wasn't calculated."], "caution": "Some of these results are doubtful; see the notes after them.", "structure": {"cell": {"a": 5.333, "b": 5.327, "c": 12.468, "beta": 92.86}, "sites": [["Ca", "4i", 0.455, 0, 0.6976], ["Ti", "4i", 0.0169, 0, 0.1439], ["O", "2a", 0, 0, 0], ["O", "8j", 0.2283, 0.2518, 0.8133], ["Se", "4i", 0.0652, 0, 0.4119]], "relaxed_in": "r²SCAN", "starting_structure": "a calculated one from the Alexandria database"}, "values": {"static_permittivity": 48.0, "electronic_permittivity": 5.42, "ionic_permittivity": 42.6, "refractive_index": 2.33, "principal_refractive_indices": [2.281, 2.284, 2.419], "birefringence": 0.139, "reflectance_below_the_gap": 0.159, "electronic_polarisability_Å3_per_formula_unit": 25.2, "static_permittivity_tensor": [[65.4, 0, -0.2], [0, 65.6, 0], [-0.2, 0, 13.0]], "electronic_permittivity_tensor": [[5.29, 0, -0.2], [0, 5.2, 0], [-0.2, 0, 5.78]], "born_charges_e": [{"site": "Ca", "mean": 2.37, "tensor": [[2.34, 0, -0.01], [0, 2.29, 0], [-0.05, 0, 2.5]]}, {"site": "Ti", "mean": 6.3, "tensor": [[6.35, 0, -0.17], [0, 6.35, 0], [0.01, 0, 6.22]]}, {"site": "O1", "mean": -2.88, "tensor": [[-0.7, 0, 0.22], [0, -0.7, 0], [0, 0, -7.25]]}, {"site": "O2", "mean": -3.09, "tensor": [[-3.59, -1.7, 0.07], [-1.71, -3.6, -0.03], [-0.05, -0.07, -2.08]]}, {"site": "Se", "mean": -1.05, "tensor": [[-1.15, 0, -0.07], [0, -1.08, 0], [0.13, 0, -0.93]]}], "infrared_active_frequencies_cm-1": [84, 86, 129, 145, 152, 237, 237, 242, 262, 279, 290, 428, 510, 514, 930], "permittivity_that_each_adds": [8.65, 10.1, 0.97, 7.27, 4.99, 1.5, 1.44, 0.88, 1.06, 2.37, 1.38, 0.96, 0.26, 0.26, 0.43], "other_optical_frequencies_cm-1": [47, 48, 109, 118, 158, 162, 196, 269, 273, 297, 310, 376, 512, 515, 594], "highest_polar_longitudinal_frequency_cm-1": 1042}, "ground_state": {"method": "r²SCAN", "program": "dft", "energy_above_hull_meV_per_atom": 102, "magnetic_order": "none"}, "notes_on_the_results": {"notes": ["The k-mesh may be coarse for the vibrations. It wasn't refined further, since a small error in their forces would change the static permittivity by under 4%.", "The least direct gap is only 0.70 eV in r²SCAN, whose gaps are usually too narrow, so the electronic permittivity and the figures that grow with it may be too large. In our tests r²SCAN's ε∞ was 7% above measurement in GaAs, but 29% in Cu₂O, whose band edge has d states.", "Of the 42.6 that the ions add to the mean permittivity, 10.1 comes from the vibration at 86 cm⁻¹ (kinetic energy 50% Ti, 37% Se and 12% O), 8.65 from that at 84 cm⁻¹ (49% Ti, 39% Se and 12% O) and 7.27 from that at 145 cm⁻¹ (55% O, 19% Se and 17% Ca). The polar vibrations' mean frequency, weighted by what each adds and taken over inverse squares, is 113 cm⁻¹.", "The lowest optical vibration's kinetic energy is 61% Se, 22% Ca and 11% O, and the highest one's 87% O and 12% Ti.", "The structure's symmetry forbids piezoelectricity.", "The remaining notes are on the crystal's structure and ground state.", "In r²SCAN, a gap as narrow as this crystal's is often half the real one, or less."]}, "run_times": {"this_property": ["r²SCAN DFPT Γ-point phonons, permittivity and Born charges with their ground state (11 atoms, 256 k-points, further k-points of its own for the field's response): 2.5 min on 16 vCPUs (Intel Xeon)."]}}